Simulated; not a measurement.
{"formula": "FeNb4Te4", "space_group": "Pbam", "property": "Bader charges", "method": {"name": "r²SCAN+rVV10, with Bader's analysis of the density", "program": "our DFT code", "known_error": "In our tests on over 100 crystals, our DFT code's and VASP's mean charges of an element differed by 0.01 e in the median, and by about 0.3 e at most, in perchlorates, where our DFT code's match a calculation with all the electrons."}, "notes": ["A Bader charge is not an oxidation state: in a salt it's usually smaller, and in an alloy it also counts how the atoms share the space.", "Our own script averages the atoms' charges, and gives any maximum of the density on a bond between two like atoms of a non-metal or metalloid to those atoms.", "Electrons between the atoms, as in an electride, count as an atom's unless the density has a maximum there.", "The values leave out spin–orbit coupling.", "The remaining notes are on the crystal's structure and ground state.", "r²SCAN+rVV10 can give a metal moments that are too large, or that the real one lacks, and can choose the wrong order."], "caution": "The crystal's structure or ground state is in some doubt; see the notes after the results.", "values": {"mean_charges_e": {"Fe": -0.96, "Nb": 0.98, "Te": -0.74}, "mean_basin_volumes_Å3": {"Fe": 14.0, "Nb": 15.5, "Te": 39.5}}, "structure": {"cell": {"a": 10.615, "b": 18.381, "c": 4.803}, "sites": [["Fe", "4e", 0, 0, 0.25], ["Nb", "4g", 0.1046, 0.1117, 0], ["Nb", "4g", 0.1953, 0.939, 0], ["Nb", "4h", 0.0646, 0.8784, 0.5], ["Nb", "4h", 0.2127, 0.036, 0.5], ["Te", "4g", 0.1054, 0.7932, 0], ["Te", "4g", 0.142, 0.5628, 0], ["Te", "4h", 0.1682, 0.3972, 0.5], ["Te", "4h", 0.1755, 0.1884, 0.5]], "relaxed_in": "r²SCAN+rVV10", "starting_structure": "a calculated one from the Materials Project"}, "ground_state": {"method": "r²SCAN+rVV10", "program": "our DFT code", "energy_above_hull_meV_per_atom": 0, "magnetic_order": "ferromagnetic", "kind_of_order_is_decided_in_this_method": false}, "notes_on_the_results": {"notes": ["The remaining notes are on the crystal's structure and ground state.", "The magnetic order is undecided, since the lowest states are too close to rank with confidence."]}, "run_times": {"this_property": ["Our DFT code, r²SCAN+rVV10 single point with Bader charges (36 atoms, 96 k-points, spin-polarised): 8.9 min on 16 vCPUs (AMD EPYC)."]}}